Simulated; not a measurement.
{"formula": "Ca2La3Sb3", "space_group": "P6_3/mcm", "property": "orbital make-up of the electronic states", "method": {"name": "r²SCAN+rVV10, with Löwdin's projections of the states", "program": "our DFT code", "known_error": "In our tests on 61 crystals, our DFT code and VASP agreed within 0.05 eV on a centre and 1 point on a share nine times in ten, but another choice of orbitals often changes a share by 10 to 60% of itself, and typically moves a centre by 0.1 eV, or by 0.3 for an early metal's d and 0.7 for a metal's p."}, "notes": ["Our DFT code projects the states on free atoms' orbitals, made orthogonal by Löwdin's method, and our own script averages over energy, so counts and shares are approximate.", "A shell's centre is the mean energy of the middle 80% of its filled states, over all its element's atoms, and its marks are the means around their 10% and 90% points. Its count includes its share of the bonds, so a formally empty shell has one too.", "Energies are from the Fermi level, and states are counted down to −12 eV, or −17 for La 5d, Sb 5s and Sb 5p. A shell may have gaps between its marks, so its centre is a mean and needn't be a level. Weight in a distant band can pull a mark far out, and the centre too.", "Densities of states are of both spins, and are converged to about 5%, except beside narrow peaks and in dips. Those at the Fermi level are averaged over about 0.1 eV, so beside a steep edge they take in its tail.", "The rest of the states lies in shells that aren't named, such as most elements' outer s, or in no orbital, as between the atoms. Most metals' empty p shells aren't projected on, so their neighbours' counts and shares take in part of that weight.", "The empty d shell of Ca is projected on for the shares, and not for the counts.", "The d shells of Ca and La are wide enough to take in part of the neighbours' states, so their weight in the filled states and at the Fermi level can be too high.", "The f shell of La is empty in the free atom, so its count is mixed in from other states, and its weight in the filled states and at the Fermi level depends much on the projection.", "These states are calculated without spin–orbit coupling, which would split Sb 5p.", "The remaining notes are on the crystal's structure and ground state.", "r²SCAN+rVV10 can give a metal moments that are too large, or that the real one lacks, and can choose the wrong order."], "structure": {"cell": {"a": 9.337, "c": 6.698}, "sites": [["Ca", "4d", "1/3", "2/3", 0], ["La", "6g", 0.2498, 0, 0.25], ["Sb", "6g", 0.6083, 0, 0.25]], "relaxed_in": "r²SCAN+rVV10", "starting_structure": "a calculated one from the Alexandria database"}, "values": {"filled_shells": {"La 5d": {"electrons_per_atom": 2.3, "centre_eV": -1.89, "lower_mark_eV": null, "upper_mark_eV": -0.3}, "La 4f": {"electrons_per_atom": 0.1, "centre_eV": -1.87, "lower_mark_eV": -4.4, "upper_mark_eV": -0.3}, "Sb 5s": {"electrons_per_atom": 1.6, "centre_eV": -9.56, "lower_mark_eV": -10.0, "upper_mark_eV": -8.7}, "Sb 5p": {"electrons_per_atom": 4.0, "centre_eV": -2.82, "lower_mark_eV": -3.9, "upper_mark_eV": -1.8}}, "states_at_the_fermi_level_per_eV_per_atom": 0.39, "mean_states_per_eV_per_atom_in_ranges_from_the_fermi_level": {"−1.5 to 0 eV": 0.35, "−0.3 to 0 eV": 0.45, "0 to 0.3 eV": 0.68, "0 to 1.5 eV": 1.34}, "shares_at_the_fermi_level_percent": {"La 5d": 62, "Ca 3d": 19, "Sb 5p": 5, "La 4f": 5, "the rest": 9}, "states_at_the_fermi_level_per_eV_per_atom_of_its_element": {"Ca 3d": 0.29, "La 5d": 0.64, "La 4f": 0.053, "Sb 5s": 0.005, "Sb 5p": 0.055}}, "ground_state": {"method": "r²SCAN+rVV10", "program": "our DFT code", "energy_above_hull_meV_per_atom": 58, "magnetic_order": "ferromagnetic"}, "notes_on_the_results": {"notes": ["Part of La 5d lies far down, among the s bands, which pull its lower mark down to −6.0 eV, so that isn't given as a value.", "Within 1.5 eV of the Fermi level the density of states, per eV and atom and averaged over about 0.1 eV, is highest (3.56) at the upper end of that range. Within 1.5 eV of the Fermi level it is lowest (0.026) at −1.15 eV."]}, "run_times": {"this_property": ["Our DFT code, r²SCAN+rVV10 single point with density of states, 2 runs (16 atoms, 150 k-points, 640-point k-mesh for the density of states, spin-polarised): 92 s to 1.7 min each on 16 vCPUs.", "Of these, the runs added for the analysis of the shells (methods run: r²SCAN+rVV10) used 25 vCPU-minutes.", "Of these, the runs added for the analysis of the Fermi level (methods run: r²SCAN+rVV10) used 27 vCPU-minutes.", "A calculation may also rest on runs that weren't added for it."]}}